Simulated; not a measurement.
{"series": "Guests put into the same voids of amorphous Ti₃₇Al₂₇C₃₆, in which only the guest changes", "guest": "Mo", "host": "amorphous Ti₃₇Al₂₇C₃₆", "what": "One extra Mo atom, put in turn into each cell's roomiest void and the roomiest that lies 4.5 Å or more from that, and the lowest way that was found out of the place in which it comes to rest. That can be the site of a host atom, which it has pushed away. These are single hops, often uphill or with neighbours moving too, and not a path across the film.", "method": "Plane-wave PAW DFT in our DFT code, in neutral cells at the host's own lattice, with a Gaussian smearing of 0.1 eV and no vibrational terms. r²SCAN relaxed the atoms to about 0.025 eV/Å, and ran climbing-image elastic bands to 0.06, at the one k-point (¼, ¼, ¼) and without the program's default test that a top has only one unstable direction. Its energies are single points with a search for lower electronic states, on a shifted 2×2×2 mesh, with a smooth cutoff centred on 510 eV, and are extrapolated to no smearing. PBEsol and RPBE have the same structures, scaled to the host's volume in that functional, with no relaxation or search of their own, so a very low barrier can come out negative. They start from r²SCAN's state, or for a foreign guest from V to Ni afresh, with a moment on it.", "search": "The learned potential PET-MAD-S 1.6 let the guest fall, up to six times, to any lower state that it found within 2 Å or behind a barrier under 0.3 eV. It then pulled it in up to 16 directions until it rested in a well 2 Å or more away, and relaxed up to six of those paths. r²SCAN ran up to four of the lowest. From r²SCAN's start, the learned potential PET-MAD then made bands to up to 32 points around the guest, and r²SCAN ran up to three of the lowest. Where r²SCAN met a lower start, both searches proposed again from there, for up to six rounds in all. r²SCAN's lowest band from the last start that moves the guest 1.8 Å or more is given, with any that ends in a well preferred.", "definitions": "The solution energy is the cell's with the guest, less the host's and that of an atom of the guest's element. Where the host relaxed to a lower state once the guest was taken out, that state is the reference (host_settled_by_eV). The barrier is the path's top over its start, and the top over the element is the sum of those two. Any settling of the glass along the path counts in its top and end. Where the guest's resting place includes the chief moves of a still lower state, which the same cell reached once a guest was taken out in another run, that one is the reference (host_settled_in_another_run_by_eV). An element's reference is its crystal, relaxed in each functional: body-centred cubic Mo. A rate is (kT/h) exp(−barrier/kT), with that prefactor assumed, for a guest that is already at the start. It ignores the hop back, and so is no rate of diffusion. Neighbours lie within 0.45 Å of the sum of the two covalent radii. Charges and volumes are Bader's, and are null where the program warned of unstable basins at or beside the guest, and for Be, whose charges proved erratic. Moments are Hirshfeld's, and in a host that is otherwise no magnet a small one on the cell alone may be an artefact. atoms_near lists those within 3.6 Å of the guest, by their x, y and z from it in Å. band is at the one k-point, and gives each image's distance of the guest from its start in Å, and its energy in eV. Of the other bands, an unfinished one was usually stopped as too high, so its top is no saddle, and one to no well ends under 0.05 eV below its top. band's_warnings are the program's own codes. estimated_change_at_a_relaxed_volume_eV comes from the pressures and the bulk modulus, and isn't included in any value.", "lab_check": "This missed its check. It rests on three loose measurements of Cu's activation energy, with a mark of 25% on average. The last probably includes the energy of solution, and our mean top over the element is 58% under it. We found no value that we could use for amorphous Ta–N, Ta–Si–N, Ti–Si–N, W–N or a carbide. In 32 scored cases in metallic glasses the same barrier was on average 53% off, and too low in all. So these single hops' barriers and rates shouldn't be taken for those of long-range diffusion. No solution energy was checked.", "known_errors": "Sites differ, so in nitrides and carbides a case's mean solution energy has a standard error of about 0.24 eV (34% of its typical size), and its mean barrier one of 0.23 eV (18%). In other hosts those are 0.16 eV (26%) and 0.18 eV (16%). A missed path leaves a barrier too high, and a missed site leaves a solution energy too high and usually its barrier too low. A settling of the glass that no run exposed counts as binding, and leaves a solution energy too low. The later rounds of the search lowered the first round's top by over 0.1 eV in 161 of 791 voids. In 5% of hops the motion across the top is chiefly the host's, so the barrier of the guest's own step may differ. In 15 cases, a search twice as hard from another seed moved 90 solution energies by a mean of 0.24 eV (31% of their mean size): 22 down and 14 up by over 0.1 eV, and at worst by 2.0. It moved 88 barriers by a mean of 0.29 eV (22% of their mean size): 22 down and 24 up by over 0.1 eV, and at worst by 2.5. It moved those 15 cases' mean barriers by a mean of 0.16 eV (12% of their mean size). Going from the one k-point to the mesh moved 1309 barriers of voids and vacancies by a mean of 0.05 eV (5% of their mean size), and a 3×3×3 mesh then moved 16 voids' barriers by a mean of 0.02 eV (1% of their mean size). VASP's r²SCAN, on the same structures, differed from 23 barriers by a mean of 0.005 eV (0.5% of their mean size). The test of a top's order left 13 voids' barriers unchanged, 12 of them in metallic glasses. Three more, in trial cells of nitrides, gave no comparison, as the repeat found a lower start. No larger cell was tried.", "the_host": {"cells": "3 periodic cells with no surface, chosen from four or five for a low energy and no strong Bragg peak, though so small a cell can be partly ordered or demixed. Learned potentials quenched them from the melt (NEP89, under 1 GPa, at about 8 and 10 K/ps; PET-MAD-S 1.6 at about 200 K/ps). The learned PET-MAD-S 1.6 annealed each briefly and kept whichever of 550 or more local disturbances, swaps of unlike atoms among them, lowered it, and r²SCAN relaxed it to about zero stress. Such a glass can still settle further, and a deposited film can be more porous, less pure or crystalline.", "atoms_in_a_cell": {"Al": 30, "C": 40, "Ti": 40}, "in_r²SCAN_without_spin": {"density_g_cm3": 3.9, "one_cell's_rough_bulk_modulus_GPa": 140, "states_at_the_Fermi_level_per_eV_and_atom": 0.38}}, "over_the_voids": {"solution_energy_eV": {"count": 6, "r²SCAN's_range": [-0.56], "r²SCAN's_standard_error": 0.35, "methods'_agreement_beyond_0.05_eV": {"on_each_member's_sign": {"agree": 3, "disagree": 0, "too_close_to_tell": 3}, "on_each_pair's_order": {"agree": 14, "disagree": 0, "too_close_to_tell": 1}}}, "barrier_eV": {"count": 6, "r²SCAN's_range": [0.78, 2.84], "r²SCAN's_standard_error": 0.3, "methods'_agreement_beyond_0.05_eV": {"on_each_member's_sign": {"agree": 6, "disagree": 0}, "on_each_pair's_order": {"agree": 14, "disagree": 1}}}, "top_over_the_element_eV": {"count": 6, "r²SCAN's_range": [0.82], "r²SCAN's_standard_error": 0.3, "methods'_agreement_beyond_0.05_eV": {"on_each_member's_sign": {"agree": 6, "disagree": 0}, "on_each_pair's_order": {"agree": 14, "disagree": 1}}}}, "voids": [{"cell": 1, "solution_energy_eV": {"PBEsol": -0.25, "RPBE": -0.03}, "end_over_start_eV": {"PBEsol": 0.25, "RPBE": 0.19}, "barrier_in_VASP_on_the_same_structures_eV": {"r²SCAN": 1.84}, "log10_of_the_hop's_rate_per_s": {"100 °C": {"r²SCAN": -12.1, "PBEsol": -15.4, "RPBE": -11.6, "spread": 3.8}, "400 °C": {"r²SCAN": -0.7, "PBEsol": -2.6, "RPBE": -0.4, "spread": 2.2}}, "in_r²SCAN": {"start's_distance_from_the_void_Å": 0.9, "at_the_start": {"neighbours": {"Al": {"count": 5, "shortest_Å": 2.65, "mean_Å": 2.72}, "C": {"count": 1, "shortest_Å": 2.13, "mean_Å": 2.13}, "Ti": {"count": 6, "shortest_Å": 2.53, "mean_Å": 3.08}}, "charge_e": null, "moment_μB": 0.0}, "host_atoms_displaced_over_1_Å_at_the_start": {"Ti": 1}, "rise_in_the_cell's_pressure_on_insertion_GPa": 0.71, "estimated_change_at_a_relaxed_volume_eV": {"solution_energy": -0.01, "barrier": -0.04}, "at_the_top": {"neighbours": {"Al": {"count": 5, "shortest_Å": 2.48, "mean_Å": 2.65}, "Ti": {"count": 4, "shortest_Å": 2.56, "mean_Å": 2.95}}, "charge_e": null, "moment_μB": 0.0}, "moving_most_across_the_top": "the guest", "at_the_end": {"neighbours": {"Al": {"count": 5, "shortest_Å": 2.6, "mean_Å": 2.8}, "C": {"count": 1, "shortest_Å": 2.33, "mean_Å": 2.33}, "Ti": {"count": 6, "shortest_Å": 2.59, "mean_Å": 2.99}}, "charge_e": null, "moment_μB": 0.0}, "jump_Å": 3.1, "neighbours_left_behind": 8, "other_atoms_that_moved_over_1_Å": ["Al 2.1", "Al 1.6"], "band": [[0.0, 0.0], [0.1, 0.1], [0.3, 0.98], [0.3, 1.09], [0.8, 0.98], [0.9, 1.03], [1.5, 1.83], [2.2, 1.23], [2.4, 0.8], [2.9, 0.4], [3.1, 0.18]], "other_bands'_tops_eV": ["1.84", "1.94", "2.30", "2.30 (unfinished)", "2.33 (unfinished)"], "moved_with_spin": false, "rise_in_the_cell's_pressure_from_start_to_top_GPa": 0.74}}, {"cell": 1, "barrier_eV": {"PBEsol": 1.7, "RPBE": 1.38}, "end_over_start_eV": {"PBEsol": 0.1, "RPBE": -0.14}, "log10_of_the_hop's_rate_per_s": {"100 °C": {"r²SCAN": -5.9, "PBEsol": -10.1, "RPBE": -5.8, "spread": 4.3}, "400 °C": {"r²SCAN": 2.7, "PBEsol": 0.4, "RPBE": 2.8, "spread": 2.4}}, "host_settled_in_another_run_by_eV": {"r²SCAN": 0.55}, "in_r²SCAN": {"start's_distance_from_the_void_Å": 0.4, "at_the_start": {"neighbours": {"Al": {"count": 3, "shortest_Å": 2.53, "mean_Å": 2.64}, "C": {"count": 4, "shortest_Å": 2.2, "mean_Å": 2.3}, "Ti": {"count": 6, "shortest_Å": 2.59, "mean_Å": 2.91}}, "charge_e": null, "moment_μB": 0.0}, "host_atoms_displaced_over_1_Å_at_the_start": {"Al": 1, "C": 2}, "rise_in_the_cell's_pressure_on_insertion_GPa": 0.98, "estimated_change_at_a_relaxed_volume_eV": {"solution_energy": 0.01, "barrier": -0.08}, "at_the_top": {"neighbours": {"Al": {"count": 4, "shortest_Å": 2.68, "mean_Å": 2.78}, "C": {"count": 3, "shortest_Å": 2.15, "mean_Å": 2.25}, "Ti": {"count": 6, "shortest_Å": 2.61, "mean_Å": 2.85}}, "charge_e": null, "moment_μB": 0.0}, "moving_most_across_the_top": "C, 2.4 Å from the guest", "at_the_end": {"neighbours": {"Al": {"count": 2, "shortest_Å": 2.69, "mean_Å": 2.82}, "C": {"count": 4, "shortest_Å": 2.06, "mean_Å": 2.17}, "Ti": {"count": 7, "shortest_Å": 2.5, "mean_Å": 2.82}}, "charge_e": null, "moment_μB": 0.0}, "jump_Å": 2.59, "neighbours_left_behind": 7, "other_atoms_that_moved_over_1_Å": ["C 3.1", "Al 1.7", "Ti 1.7", "Ti 1.4", "Ti 1.4", "Al 1.2", "C 1.2", "Ti 1.1", "Al 1.1", "C 1.0"], "band": [[0.0, 0.0], [0.3, 0.18], [0.8, 0.84], [1.4, 1.04], [1.3, 0.8], [1.4, 0.99], [1.8, 1.31], [1.9, 1.18], [2.3, 0.72], [2.6, -0.19], [2.6, -0.3]], "band's_warnings": ["neb_end_point"], "other_bands'_tops_eV": ["1.39", "1.42", "2.56", "2.92 (unfinished)", "2.99 (unfinished)"], "moved_with_spin": false, "rise_in_the_cell's_pressure_from_start_to_top_GPa": 1.34}}, {"cell": 2, "solution_energy_eV": {"r²SCAN": 0.04}, "barrier_eV": {"r²SCAN": 0.78, "PBEsol": 0.75, "RPBE": 0.74}, "top_over_the_element_eV": {"r²SCAN": 0.82, "PBEsol": 0.81, "RPBE": 0.89}, "end_over_start_eV": {"r²SCAN": 0.3, "PBEsol": 0.48, "RPBE": 0.34}, "log10_of_the_hop's_rate_per_s": {"100 °C": {"r²SCAN": 2.4, "PBEsol": 2.8, "RPBE": 3.0, "spread": 0.6}, "400 °C": {"r²SCAN": 7.3, "PBEsol": 7.6, "RPBE": 7.6, "spread": 0.3}}, "in_r²SCAN": {"start's_distance_from_the_void_Å": 0.2, "at_the_start": {"neighbours": {"Al": {"count": 8, "shortest_Å": 2.51, "mean_Å": 2.74}, "C": {"count": 1, "shortest_Å": 2.29, "mean_Å": 2.29}, "Ti": {"count": 3, "shortest_Å": 2.53, "mean_Å": 2.63}}, "charge_e": null, "moment_μB": 0.0}, "host_atoms_displaced_over_1_Å_at_the_start": {}, "rise_in_the_cell's_pressure_on_insertion_GPa": 1.16, "estimated_change_at_a_relaxed_volume_eV": {"solution_energy": -0.05, "barrier": 0.02}, "at_the_top": {"neighbours": {"Al": {"count": 8, "shortest_Å": 2.46, "mean_Å": 2.75}, "Ti": {"count": 3, "shortest_Å": 2.45, "mean_Å": 2.97}}, "charge_e": null, "moment_μB": 0.0}, "moving_most_across_the_top": "the guest", "at_the_end": {"neighbours": {"Al": {"count": 8, "shortest_Å": 2.45, "mean_Å": 2.69}, "Ti": {"count": 4, "shortest_Å": 2.74, "mean_Å": 2.96}}, "charge_e": null, "moment_μB": 0.0}, "jump_Å": 2.27, "neighbours_left_behind": 5, "other_atoms_that_moved_over_1_Å": ["Al 1.7", "Al 1.4"], "band": [[0.0, 0.0], [0.0, 0.13], [0.1, 0.2], [0.7, 0.78], [1.1, 0.61], [1.2, 0.58], [1.3, 0.59], [1.6, 0.63], [1.9, 0.53], [2.1, 0.38], [2.3, 0.27]], "other_bands'_tops_eV": ["0.78", "1.07 (unfinished)", "1.23 (unfinished)", "1.51 (unfinished)", "1.81 (unfinished)"], "moved_with_spin": false, "rise_in_the_cell's_pressure_from_start_to_top_GPa": -0.24}}, {"cell": 2, "took_the_site_of_a_host_atom": "Al", "solution_energy_eV": {"r²SCAN": -0.56, "PBEsol": -0.43, "RPBE": -0.3}, "barrier_eV": {"r²SCAN": 2.84, "PBEsol": 2.68, "RPBE": 2.58}, "top_over_the_element_eV": {"r²SCAN": 2.28, "PBEsol": 2.25, "RPBE": 2.28}, "end_over_start_eV": {"r²SCAN": 2.06, "PBEsol": 1.94, "RPBE": 1.83}, "log10_of_the_hop's_rate_per_s": {"100 °C": {"r²SCAN": -25.4, "PBEsol": -23.3, "RPBE": -22.0, "spread": 3.4}, "400 °C": {"r²SCAN": -8.1, "PBEsol": -6.9, "RPBE": -6.2, "spread": 1.9}}, "in_r²SCAN": {"start's_distance_from_the_void_Å": 3.5, "at_the_start": {"neighbours": {"Al": {"count": 10, "shortest_Å": 2.64, "mean_Å": 2.83}, "Ti": {"count": 3, "shortest_Å": 2.76, "mean_Å": 3.08}}, "charge_e": null, "moment_μB": 0.0}, "host_atoms_displaced_over_1_Å_at_the_start": {"Al": 3}, "rise_in_the_cell's_pressure_on_insertion_GPa": 0.57, "estimated_change_at_a_relaxed_volume_eV": {"solution_energy": -0.01, "barrier": -0.03}, "at_the_top": {"neighbours": {"Al": {"count": 8, "shortest_Å": 2.46, "mean_Å": 2.67}}, "charge_e": null, "moment_μB": 0.0}, "moving_most_across_the_top": "the guest", "at_the_end": {"neighbours": {"Al": {"count": 10, "shortest_Å": 2.56, "mean_Å": 2.74}}, "charge_e": null, "moment_μB": 0.0}, "jump_Å": 2.13, "neighbours_left_behind": 6, "other_atoms_that_moved_over_1_Å": ["Al 2.7", "Al 1.3"], "band": [[0.0, 0.0], [0.1, 0.46], [0.1, 1.05], [0.6, 2.17], [1.6, 2.72], [2.1, 2.15], [2.1, 1.99]], "band's_warnings": ["neb_end_point"], "other_bands'_tops_eV": ["3.62", "3.93", "4.05", "3.33 (unfinished)", "3.41 (unfinished)"], "moved_with_spin": false, "rise_in_the_cell's_pressure_from_start_to_top_GPa": 0.55}}, {"cell": 3, "solution_energy_eV": {"r²SCAN": -0.04, "PBEsol": -0.24, "RPBE": -0.07}, "barrier_eV": {"r²SCAN": 1.55, "PBEsol": 1.55, "RPBE": 1.49}, "top_over_the_element_eV": {"r²SCAN": 1.51, "PBEsol": 1.31, "RPBE": 1.42}, "end_over_start_eV": {"r²SCAN": 0.81, "PBEsol": 0.96, "RPBE": 0.81}, "log10_of_the_hop's_rate_per_s": {"100 °C": {"r²SCAN": -8.0, "PBEsol": -8.0, "RPBE": -7.3, "spread": 0.7}, "400 °C": {"r²SCAN": 1.5, "PBEsol": 1.6, "RPBE": 2.0, "spread": 0.5}}, "in_r²SCAN": {"start's_distance_from_the_void_Å": 0.9, "at_the_start": {"neighbours": {"Al": {"count": 6, "shortest_Å": 2.5, "mean_Å": 2.74}, "C": {"count": 3, "shortest_Å": 2.03, "mean_Å": 2.23}, "Ti": {"count": 5, "shortest_Å": 3.14, "mean_Å": 3.26}}, "charge_e": null, "moment_μB": 0.0}, "host_atoms_displaced_over_1_Å_at_the_start": {}, "rise_in_the_cell's_pressure_on_insertion_GPa": 0.82, "estimated_change_at_a_relaxed_volume_eV": {"solution_energy": -0.02, "barrier": -0.01}, "at_the_top": {"neighbours": {"Al": {"count": 7, "shortest_Å": 2.38, "mean_Å": 2.62}, "C": {"count": 2, "shortest_Å": 2.27, "mean_Å": 2.35}, "Ti": {"count": 2, "shortest_Å": 3.36, "mean_Å": 3.4}}, "charge_e": null, "moment_μB": 0.0}, "moving_most_across_the_top": "Al, 2.4 Å from the guest", "at_the_end": {"neighbours": {"Al": {"count": 8, "shortest_Å": 2.51, "mean_Å": 2.72}, "C": {"count": 3, "shortest_Å": 2.21, "mean_Å": 2.34}, "Ti": {"count": 1, "shortest_Å": 3.23, "mean_Å": 3.23}}, "charge_e": null, "moment_μB": 0.0}, "jump_Å": 2.02, "neighbours_left_behind": 8, "other_atoms_that_moved_over_1_Å": ["Al 2.7"], "band": [[0.0, 0.0], [1.1, 1.1], [1.6, 0.37], [1.9, 1.1], [2.2, 1.5], [2.0, 1.1], [2.0, 0.86]], "other_bands'_tops_eV": ["1.55", "1.64", "2.15", "1.79 (unfinished)", "2.60 (unfinished)"], "moved_with_spin": false, "rise_in_the_cell's_pressure_from_start_to_top_GPa": 0.11}}, {"cell": 3, "took_the_site_of_a_host_atom": "Al", "barrier_eV": {"PBEsol": 1.22, "RPBE": 0.98}, "end_over_start_eV": {"PBEsol": 0.58, "RPBE": 0.38}, "log10_of_the_hop's_rate_per_s": {"100 °C": {"r²SCAN": -1.0, "PBEsol": -3.6, "RPBE": -0.4, "spread": 3.2}, "400 °C": {"r²SCAN": 5.5, "PBEsol": 4.0, "RPBE": 5.8, "spread": 1.8}}, "in_r²SCAN": {"start's_distance_from_the_void_Å": 1.3, "at_the_start": {"neighbours": {"Al": {"count": 5, "shortest_Å": 2.51, "mean_Å": 2.65}, "C": {"count": 2, "shortest_Å": 2.16, "mean_Å": 2.3}, "Ti": {"count": 7, "shortest_Å": 2.66, "mean_Å": 3.08}}, "charge_e": null, "moment_μB": 0.0}, "host_atoms_displaced_over_1_Å_at_the_start": {"Al": 1, "Ti": 1}, "rise_in_the_cell's_pressure_on_insertion_GPa": 1.05, "estimated_change_at_a_relaxed_volume_eV": {"solution_energy": -0.03, "barrier": -0.03}, "at_the_top": {"neighbours": {"Al": {"count": 4, "shortest_Å": 2.45, "mean_Å": 2.59}, "C": {"count": 2, "shortest_Å": 2.33, "mean_Å": 2.37}, "Ti": {"count": 7, "shortest_Å": 2.47, "mean_Å": 3.05}}, "charge_e": null, "moment_μB": 0.0}, "moving_most_across_the_top": "the guest", "at_the_end": {"neighbours": {"Al": {"count": 6, "shortest_Å": 2.47, "mean_Å": 2.74}, "C": {"count": 1, "shortest_Å": 2.31, "mean_Å": 2.31}, "Ti": {"count": 5, "shortest_Å": 2.54, "mean_Å": 2.82}}, "charge_e": null, "moment_μB": 0.0}, "jump_Å": 2.07, "neighbours_left_behind": 6, "other_atoms_that_moved_over_1_Å": ["Al 1.7", "Al 1.4", "Ti 1.2"], "band": [[0.0, 0.0], [0.1, 0.27], [0.3, 0.98], [0.4, 0.91], [0.7, 0.95], [1.1, 1.1], [1.4, 1.0], [1.6, 1.05], [1.9, 0.83], [2.0, 0.63], [2.1, 0.57]], "band_ended_unconverged_with_forces_eV_Å": {"at_its_top": 0.008, "largest": 0.165}, "other_bands'_tops_eV": ["1.10", "1.10", "1.10", "0.81 (to no well)", "0.81 (to no well)"], "moved_with_spin": false, "rise_in_the_cell's_pressure_from_start_to_top_GPa": 0.43}}], "run_times": ["a search for paths on the learned potential PET-MAD-S 1.6 (111 atoms): 6,522 s on 16 vCPUs (AMD EPYC).", "r²SCAN relaxations and elastic bands in our DFT code, for a guest in a void, 16 runs (111 atoms): 50 to 108 s each on one H200.", "searches for saddles and their ends with the learned potential PET-MAD, and not DFT, 8 runs (111 atoms): 2,915 to 5,792 s each on 16 vCPUs (AMD EPYC, Intel Xeon).", "searches for lower electronic states, and single points in r²SCAN, PBEsol and RPBE, in our DFT code, 9 runs (110 to 111 atoms): 23 to 96 s each on one H200.", "a search for paths on the learned potential PET-MAD-S 1.6, 2 runs (111 atoms): 2,571 to 3,053 s each on 4 vCPUs (AMD EPYC).", "r²SCAN relaxation of an element's crystal in our DFT code (1 atoms): 9 s on 8 vCPUs (AMD EPYC).", "PBEsol relaxation of an element's crystal in our DFT code (1 atoms): 7 s on 8 vCPUs (AMD EPYC).", "RPBE relaxation of an element's crystal in our DFT code (1 atoms): 6 s on 8 vCPUs (AMD EPYC)."]}